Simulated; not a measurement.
{"formula": "PbS2", "space_group": "I4/mcm", "property": "electric field gradients and quadrupole couplings", "method": {"name": "r²SCAN", "program": "dft", "known_error": "In our tests on 74 crystals, 83 quadrupole couplings of various elements lay typically 10% from the measured ones, and within 25% four times in five, though small ones can be far off."}, "notes": ["The gradients are for atoms at rest. Vzz is the tensor's principal value of largest size. A coupling is the size of eQVzz/h, for the isotope's tabulated quadrupole moment Q (Stone, IAEA, INDC(NDS)-0833, 2021).", "Spin–orbit coupling is left out, which can move the gradients at and beside Pb. In our tests it moved some heavy elements' by next to nothing, and Bi's in Bi₂Se₃ by over half.", "We haven't compared a gradient at Pb with measurement, so the known error doesn't cover it.", "The remaining notes are on the crystal's structure and ground state.", "Without spin–orbit coupling, the gap in r²SCAN of a compound of Pb, Bi or Po can be far wider than the real one, as it is in PbTe and Bi₂Te₃.", "With spin–orbit coupling a gap in r²SCAN is usually too narrow, so it needn't be nearer the real one than the gap without."], "structure": {"cell": {"a": 6.153, "c": 7.552}, "sites": [["Pb", "4a", 0, 0, 0.25], ["S", "8h", 0.1194, 0.6194, 0]], "relaxed_in": "r²SCAN", "starting_structure": "a calculated one from the Materials Project"}, "values": {"sites": {"Pb": {"Vzz_1e21_V_per_m2": 2.61, "asymmetry": 0.0}, "S": {"Vzz_1e21_V_per_m2": 23.2, "asymmetry": 0.02, "Vzz_axis": "at right angles to c (towards a neighbouring S)", "isotope": "33S", "quadrupole_coupling_size_MHz": 39.0, "highest_NQR_line_MHz": 19.5}}}, "ground_state": {"method": "r²SCAN", "program": "dft", "energy_above_hull_meV_per_atom": 45, "magnetic_order": "none"}, "notes_on_the_results": {"notes": ["Among the atoms of S, Vzz lies along 2 different directions.", "By Löwdin's projections, S's p orbital along the axis of Vzz holds 1.06 electrons, and the two across it 1.68 each on average. These counts move charge from anions to cations, so they compare only between sites with like neighbours, and to about 0.03 electron. In our tests such counts followed large changes of a gradient, but not always those of about 10%."]}, "run_times": {"this_property": ["r²SCAN single point with electric field gradients (6 atoms, 7×7×7 k-mesh): 4 s on 4 vCPUs (AMD EPYC).", "r²SCAN single point (6 atoms, 7×7×7 k-mesh): 3 s on 4 vCPUs (AMD EPYC).", "Together these used 28 vCPU-seconds."]}}